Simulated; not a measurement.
{"formula": "CaAgGa", "space_group": "Pnma", "property": "electric field gradients and quadrupole couplings", "method": {"name": "r²SCAN", "program": "dft", "known_error": "In our tests on 74 crystals, 83 quadrupole couplings of various elements lay typically 10% from the measured ones, and within 25% four times in five, though small ones can be far off."}, "notes": ["The gradients are for atoms at rest. Vzz is the tensor's principal value of largest size. A coupling is the size of eQVzz/h, for the isotope's tabulated quadrupole moment Q (Stone, IAEA, INDC(NDS)-0833, 2021)."], "caution": "Some of these results are doubtful; see the notes after them.", "structure": {"cell": {"a": 7.361, "b": 4.619, "c": 7.72}, "sites": [["Ca", "4c", 0.0051, 0.25, 0.2007], ["Ag", "4c", 0.303, 0.25, 0.9096], ["Ga", "4c", 0.1862, 0.25, 0.5821]], "relaxed_in": "r²SCAN", "starting_structure": "a calculated one from the Open Quantum Materials Database"}, "values": {"sites": {"Ca": {"Vzz_1e21_V_per_m2": 0.69, "asymmetry": 0.56, "isotope": "43Ca", "quadrupole_coupling_size_MHz": 0.685, "highest_NQR_line_MHz": 0.142}, "Ag": {"Vzz_1e21_V_per_m2": 6.83, "asymmetry": 0.37}, "Ga": {"Vzz_1e21_V_per_m2": 5.54, "asymmetry": 0.07, "Vzz_axis": "towards a neighbouring Ag", "isotope": "69Ga", "quadrupole_coupling_size_MHz": 22.9, "highest_NQR_line_MHz": 11.5}}}, "ground_state": {"method": "r²SCAN", "program": "dft", "energy_above_hull_meV_per_atom": 37, "magnetic_order": "none"}, "notes_on_the_results": {"notes": ["Among the atoms of Ga, Vzz lies along 2 different directions.", "By Löwdin's projections, Ga's p orbital along the axis of Vzz holds 0.82 electrons, and the two across it 0.94 each on average. These counts move charge from anions to cations, so they compare only between sites with like neighbours, and to about 0.03 electron. In our tests an imbalance of under 0.2 electron followed the gradient poorly.", "At Ca and Ag, a coarser mesh of k-points may change the gradient by up to a quarter, or by 0.04 × 10²¹ V/m² where it is small.", "The remaining notes are on the crystal's structure and ground state.", "The crystal lies 37 meV per atom above another structure of this formula, one built by analogy with a form of CeAgGa, in space group Imm2."]}, "run_times": {"this_property": ["r²SCAN single point with electric field gradients (12 atoms, 756 k-points): 18 s on 16 vCPUs (Intel Xeon).", "r²SCAN single point with electric field gradients (12 atoms, 320 k-points): 19 s on 4 vCPUs (AMD EPYC).", "r²SCAN single point (12 atoms, 320 k-points): 29 s on 4 vCPUs (AMD EPYC).", "Together these used 8.0 vCPU-minutes."]}}